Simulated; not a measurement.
{"formula": "RbPuTe2", "space_group": "R-3m", "property": "relaxed structure and formation energy", "method": {"name": "r²SCAN+rVV10", "program": "dft", "known_error": "On compounds of Pa to Cm in our tests, with or without rVV10, it missed over 50 measured formation enthalpies by 0.07 to 0.08 eV per atom and 147 volumes by 2.2% on average."}, "notes": ["A learned potential took the relaxation's first steps, and DFT finished it. No distortion of lower symmetry was looked for, except any that an order of spins or orbitals brings, so the crystal may be unstable against one.", "The values with spin–orbit coupling rest on a further run, with no atom moved and the spins started along c. All the others leave it out. With Pa to Cm we haven't tested the coupling's effect on the formation energy against measurement, and it can differ much between functionals and between programs.", "The hull is built from a list of measured and predicted phases of these elements, in the same method. Most of those were relaxed by a learned potential and then loosely by DFT, which in a few left the potential's cell as it was.", "In our tests the cohesive energies of Th to Cm missed by up to 1 eV per atom.", "The density takes Pu's mass number as 244.", "The formation energy is relative to bcc Rb, distorted δ-Pu (not its usual form, antiferromagnetic in r²SCAN+rVV10, unlike the real metal) and trigonal Te.", "Our list of phases has no other structure of this formula, so none was compared.", "A partly filled 5f shell has several states in r²SCAN, and a calculation can end in one that is up to 0.1 eV per atom above the lowest, with another gap and another ranking of the magnetic orders.", "The moments on plutonium are the spins alone, without the orbital moment, which opposes the spin and is usually as large or larger. The real moments on plutonium, and their order, may be quite different, or they may vanish. With five 5f electrons plutonium's real moment is about 1 μB at most, and with six it is zero, so a larger spin here doesn't mean a larger real moment.", "Plutonium has no stable isotope, so this crystal is radioactive.", "r²SCAN+rVV10 can choose the wrong magnetic order, or give one to a crystal that really has none."], "caution": "Some of these results are doubtful; see the notes after them.", "structure": {"cell": {"a": 4.621, "c": 25.049}, "sites": [["Rb", "3a", 0, 0, 0], ["Pu", "3b", 0, 0, 0.5], ["Te", "6c", 0, 0, 0.2345]], "relaxed_in": "r²SCAN+rVV10", "before_relaxation": {"source": "a calculated one from the Alexandria database", "space_group": "R-3m", "cell": {"a": 4.604, "c": 25.435}, "sites": [["Rb", "3a", 0, 0, 0], ["Pu", "3b", 0, 0, 0.5], ["Te", "6c", 0, 0, 0.2329]]}}, "values": {"formation_energy_eV_per_atom": -1.456, "energy_above_hull_meV_per_atom": 0, "cohesive_energy_eV_per_atom": 3.84, "band_gap_eV": 0.11, "gap_is_direct": false, "least_direct_gap_eV": 0.64, "density_g_per_cm3": 6.29, "volume_Å3_per_atom": 38.6, "magnetic_order": "ferromagnetic", "kind_of_order_is_decided_in_this_method": false, "net_moment_μB_per_formula_unit": 5.0, "formation_energy_with_spin_orbit_eV_per_atom": -1.429, "band_gap_with_spin_orbit_eV": 0.11, "dimensions_of_bonding": 3, "is_polar": false, "nearest_neighbours_Å": {"Pu–Te": 3.16, "Rb–Te": 3.64}, "neighbours": {"Rb": "6 Te at 3.64 Å [RbTe₆ octahedron, angles 79 to 101°]", "Pu": "6 Te at 3.16 Å [PuTe₆ octahedron, angles 86 to 94°]", "Te": "3 Pu at 3.16 Å and 3 Rb at 3.64 Å"}, "lowest_mixture_of_other_formulas": [{"formula": "RbPu2Te3", "space_group": "P6_3/mmc", "share_of_atoms": 0.75, "formation_energy_eV_per_atom": -1.457, "structure_is_from": "Alexandria"}, {"formula": "Rb2Te2", "space_group": "Pbam", "share_of_atoms": 0.25, "formation_energy_eV_per_atom": -1.033, "structure_is_from": "the Materials Project"}], "energy_above_that_mixture_meV_per_atom": -106}, "notes_on_the_results": {"notes": ["Another state ties with parallel spins, which are shown by convention.", "Through its 6 Te, Pu shares edges with 6 Pu. That count leaves out Rb.", "The relaxed crystal is itself among the listed phases, one built by analogy with a form of RbCeTe₂.", "The magnetic order is undecided, since the lowest states are too close to rank with confidence.", "A distortion to a lower symmetry strains the crystal by up to 1.1%, which is averaged out in the structure that is given.", "The band gap is indirect, from Γ to a point near k = (0.26, 0.26, 1.46). Both edges of the gap belong to the majority spin. The least direct gap within one spin lies at the zone-boundary point k = (0, 0, 1.5). Here k is in the reciprocal axes of the conventional cell.", "Spin–orbit coupling changes the gap by at most a third, and on average narrows the direct gaps by under a third of the least one, so the bands are taken not to be inverted by it.", "In r²SCAN+rVV10, a gap as narrow as this crystal's is often half the real one, or less."]}, "run_times": {"relaxation_and_ground_state": ["The learned potential PET-OMat, first guess at the structure, which DFT may not use (4 atoms): 12 s on 4 vCPUs (Intel Xeon).", "r²SCAN+rVV10 single point, 10 runs (spin-polarised): from 14 s (4 atoms, 81 k-points, light settings) to 75 s (4 atoms, 240 k-points, light settings) on 4 vCPUs, summing to 6.2 min.", "r²SCAN+rVV10 single point, 9 runs (8 atoms, spin-polarised): from 14 s (120 k-points, light settings) to 48 s (128 k-points) on 16 vCPUs, summing to 3.8 min.", "r²SCAN+rVV10 relaxation, 6 runs (spin-polarised): from 55 s (4 atoms, 256 k-points, 8 steps) to 95 s (4 atoms, 120 k-points, 9 steps) on 16 vCPUs, summing to 7.6 min.", "r²SCAN+rVV10 single point with band energies, 2 runs (4 atoms, 256 k-points, spin-polarised): 30 s (bands at 220 k-points) and 33 s (bands at 60 k-points) on 16 vCPUs (AMD EPYC).", "r²SCAN+rVV10 single point with band energies, 2 runs (4 atoms, spin-polarised): 63 s (256 k-points, bands at 11 k-points) and 91 s (72 k-points, bands at 16 k-points) on 4 vCPUs.", "r²SCAN+rVV10+SOC single point with band energies, 2 runs (4 atoms, 72 k-points): 5.1 min (bands at 16 k-points) and 8.7 min (with a search for the band edges over many further k-points) on 16 vCPUs (AMD EPYC).", "Together these used 7.6 vCPU-hours."]}}